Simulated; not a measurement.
{"material": "amorphous SiO₂/largely crystalline HfO₂ with an oxide layer of 50% Lu and 50% Pm", "family": "dipole layers between amorphous silica and largely crystalline hafnia", "design": {"dopant": "Lu", "codopant": "Pm", "share": 50}, "added_cations_1e14_per_cm2": {"Lu": 3.63, "Pm": 3.63}, "method": "Learned potentials made this structure. NEP89 quenched the two films, and PET-MAD relaxed them, and then, with every mass set to 25 u, melted the middle of the stack at 5000 K, held it at 3200 K for 4.5 ps, cooled it to 1400 K in 9 ps and then to 100 K, and relaxed it. r²SCAN in our DFT code at 500 eV (PAW, Γ point, dipole correction) then relaxed it for up to 12 steps, towards 0.12 eV/Å. Atoms tagged 0 stayed where the potentials put them, and those tagged 2 moved as one body. The undoped stacks' and crystalline oxides' values were calculated beforehand in our DFT code, with the same PAW files. A threshold shift is the vacuum step of a blank, which is the same stack with a layer of HfO₂, less this stack's. The learned potential is poor for open 4f shells, so it melted La in place of Pm, and only the DFT relaxation tells the two apart. There Pm is trivalent, with its 4f electrons held in the core, so their levels are left out of the gap.", "check_against_measurements": "This method missed its check: for six elements, differences between mean shifts were 0.32 V off, where 0.25 was allowed and predicting no change gives 0.44. That supports a large change's direction, and not its size. The other quantities are unchecked. No measured shift was compared for Lu. No measured shift was compared for Pm.", "limits": "There is no silicon channel, gate metal or fixed charge, and the layer was put at the interface by hand. The potentials have no explicit long-range electrostatics. PET-MAD's energies favour large dipoles more than r²SCAN's do, so it probably exaggerates differences between layers. The slab's free faces can set its gap. The melt's height is fixed by an assumed volume for each oxide, which the added thickness mostly repeats.", "note": "This is one small glass. Its step scatters from glass to glass by 0.6 to 1.2 V, depending on the layer, so only the mean of many is a prediction. A state's shares are as our DFT code divides it among the atoms, and another division would give other shares.", "caution": "Some of these results are doubtful; see the notes after them.", "zero_of_the_shifts": "The blank only adds HfO₂ to HfO₂, which should shift nothing, yet its vacuum step lies 0.26 ± 0.05 V from that of the stack with no layer, for an unknown cause. So the zero of these shifts is unsure by about that much, and those from the blank were mostly more negative than the measured ones.", "threshold_shift_of_all_cells_V": {"mean": -0.48, "standard_error": 0.073, "cells": 127, "mean_from_the_stack_with_no_layer": -0.215}, "r2SCAN": {"vacuum_step_hafnia_less_silica_eV": -1.084, "slab_gap_eV": 4.052, "highest_filled_state_shares": {"O": 0.88, "Si": 0.0, "Hf": 0.01, "Lu": 0.09, "Pm": 0.01}, "lowest_empty_state_shares": {"O": 0.4, "Si": 0.0, "Hf": 0.6, "Lu": 0.0, "Pm": 0.0}, "threshold_shift_V": -0.311, "largest_force_left_eV_per_angstrom": 0.093, "dopants": {"Lu": {"effective_coordination_number": 6.23, "oxygen_bond_angstrom": 2.25, "share_of_its_oxygens_on_Si": 0.38, "share_of_its_oxygens_on_Hf": 0.67}, "Pm": {"effective_coordination_number": 4.65, "oxygen_bond_angstrom": 2.325, "share_of_its_oxygens_on_Si": 0.53, "share_of_its_oxygens_on_Hf": 0.47}}, "Si_O_Si_bridges": 42, "oxygens_on_one_Si": 12, "O_O_bonds": 0}, "structure_from_the_learned_potentials": {"cell_angstrom": [10.5, 10.5, 29.0], "elements": "O O Si O Si O O O O O Si Si O O O O O O O Si O O Si O O O O O Si O O O O Si O Si O Si O O Si O O O Si O O O Si O Si Si Si Si Si O O O O O O O O O Si Si Si Si O Si O Si O O O Hf O O O O O O O Hf Hf O O O O O Hf Hf O O O O O O Hf Hf O O Hf O Hf O O Hf Hf O Hf Hf O O Hf O Hf O O Hf O O O O O O Hf O Hf O O Hf O O O Hf O Hf Hf O O Hf Hf O O O Lu Pm Pm Pm Lu O O O O O Lu O O Pm Lu O O O", "tags": "11101100100001111100010011001010101110101001101101000000001100000111111121221212111222211121221111211111122112211222122221212222112211121122211211111111111111111111", "positions_angstrom": [[2.101, 3.609, 11.873], [10.126, 4.695, 9.299], [1.377, 0.708, 9.207], [2.556, 7.418, 8.566], [2.449, 2.633, 13.119], [4.684, 0.387, 16.391], [2.048, 0.667, 7.739], [3.734, 3.728, 5.806], [1.329, 9.643, 9.685], [0.396, 8.59, 7.522], [4.088, 7.032, 8.216], [5.14, 9.681, 6.687], [4.251, 5.845, 7.128], [1.218, 1.741, 13.673], [4.314, 10.244, 10.862], [9.348, 2.319, 14.713], [0.19, 7.284, 9.718], [0.45, 5.541, 11.597], [7.866, 5.01, 7.417], [4.957, 4.532, 6.49], [5.914, 10.472, 7.888], [8.303, 10.435, 9.058], [1.022, 4.642, 8.379], [4.654, 8.32, 7.426], [5.205, 2.172, 10.446], [6.401, 8.879, 10.025], [7.579, 8.41, 7.717], [7.849, 2.363, 8.156], [0.237, 1.516, 14.989], [9.134, 9.117, 5.645], [7.995, 1.907, 10.706], [1.551, 3.405, 7.468], [6.944, 4.105, 9.837], [1.189, 8.236, 8.87], [6.546, 9.93, 12.434], [9.961, 5.976, 10.363], [5.002, 7.924, 11.926], [7.139, 3.821, 8.236], [2.962, 6.175, 11.606], [9.204, 5.132, 5.274], [1.914, 5.026, 11.168], [6.347, 9.361, 5.611], [3.873, 10.435, 6.014], [2.135, 4.861, 9.544], [5.567, 9.351, 11.339], [7.524, 7.031, 5.53], [5.378, 5.509, 12.18], [10.373, 1.442, 9.28], [2.306, 0.413, 6.156], [2.499, 1.478, 10.107], [7.704, 5.474, 5.868], [7.001, 9.549, 8.712], [0.225, 5.644, 5.661], [2.143, 3.384, 5.926], [7.676, 8.526, 6.092], [5.615, 3.677, 7.707], [6.231, 4.824, 5.462], [2.024, 1.841, 5.422], [4.751, 6.592, 9.647], [0.083, 10.423, 15.234], [0.423, 7.21, 5.205], [0.58, 5.734, 7.255], [1.295, 9.807, 5.49], [1.266, 4.502, 5.097], [0.193, 8.676, 5.93], [4.497, 6.512, 11.262], [6.632, 2.899, 10.894], [8.705, 1.47, 9.279], [8.545, 6.293, 11.019], [5.389, 1.857, 16.175], [5.523, 2.291, 14.634], [3.903, 1.309, 10.932], [9.251, 6.941, 22.069], [2.384, 5.577, 18.055], [7.502, 9.694, 23.842], [5.754, 8.405, 23.462], [5.731, 1.09, 18.833], [2.256, 4.421, 21.879], [5.465, 8.105, 18.436], [4.005, 2.011, 23.901], [4.135, 8.043, 15.999], [3.588, 1.657, 12.489], [5.815, 5.529, 18.158], [9.258, 3.162, 23.467], [0.503, 0.577, 22.368], [5.759, 4.413, 21.882], [0.507, 2.011, 23.896], [7.348, 3.107, 19.611], [3.962, 10.442, 20.134], [7.249, 9.901, 17.883], [9.252, 8.406, 23.461], [9.315, 9.354, 19.778], [3.999, 9.695, 23.837], [7.503, 7.254, 23.889], [4.081, 3.045, 19.952], [2.16, 0.328, 18.197], [6.962, 2.09, 16.639], [7.512, 8.312, 20.08], [7.503, 5.822, 22.362], [7.73, 1.414, 18.397], [7.721, 0.371, 20.258], [7.442, 7.446, 16.515], [5.999, 9.683, 19.682], [0.488, 5.559, 20.0], [2.101, 9.408, 19.758], [4.0, 7.256, 23.888], [4.003, 4.451, 23.834], [2.245, 4.386, 19.787], [0.52, 1.724, 18.503], [0.499, 9.697, 23.833], [4.002, 5.824, 22.362], [7.386, 6.974, 18.496], [9.3, 2.812, 18.052], [7.507, 2.009, 23.903], [4.004, 0.577, 22.374], [0.505, 4.452, 23.83], [4.114, 6.664, 17.488], [5.757, 9.664, 21.884], [2.254, 6.944, 22.064], [5.758, 3.16, 23.469], [2.256, 1.692, 22.08], [0.53, 0.345, 20.201], [5.753, 6.938, 22.072], [2.671, 8.154, 18.272], [2.251, 9.667, 21.879], [9.256, 4.416, 21.879], [2.256, 3.163, 23.465], [5.756, 1.688, 22.087], [3.831, 1.582, 18.626], [9.574, 0.216, 18.101], [9.254, 1.692, 22.083], [7.505, 0.574, 22.375], [8.973, 5.485, 18.156], [7.463, 5.578, 20.252], [9.253, 7.944, 18.279], [2.252, 8.408, 23.458], [2.195, 2.953, 18.315], [5.702, 4.364, 19.811], [0.502, 5.826, 22.357], [7.508, 4.45, 23.837], [9.247, 9.667, 21.882], [9.173, 4.193, 19.737], [0.394, 6.593, 17.928], [0.504, 7.256, 23.884], [0.973, 2.136, 16.307], [3.029, 3.566, 14.284], [6.015, 9.081, 16.293], [2.3, 9.413, 16.203], [8.748, 4.269, 16.048], [7.456, 1.192, 13.641], [9.107, 9.19, 16.432], [4.098, 5.357, 15.912], [7.567, 9.886, 15.073], [0.534, 7.976, 16.467], [6.612, 3.178, 12.454], [0.401, 3.055, 20.023], [2.373, 4.048, 16.344], [7.189, 5.211, 14.427], [4.384, 2.804, 17.034], [7.323, 6.699, 12.803], [5.169, 4.357, 14.12], [0.518, 8.26, 19.941], [3.97, 5.578, 20.242], [0.39, 5.146, 16.439]]}, "structure_after_r2SCAN": {"cell_angstrom": [10.5, 10.5, 29.0], "elements": "O O Si O Si O O O O O Si Si O O O O O O O Si O O Si O O O O O Si O O O O Si O Si O Si O O Si O O O Si O O O Si O Si Si Si Si Si O O O O O O O O O Si Si Si Si O Si O Si O O O Hf O O O O O O O Hf Hf O O O O O Hf Hf O O O O O O Hf Hf O O Hf O Hf O O Hf Hf O Hf Hf O O Hf O Hf O O Hf O O O O O O Hf O Hf O O Hf O O O Hf O Hf Hf O O Hf Hf O O O Lu Pm Pm Pm Lu O O O O O Lu O O Pm Lu O O O", "tags": "11101100100001111100010011001010101110101001101101000000001100000111111121221212111222211121221111211111122112211222122221212222112211121122211211111111111111111111", "positions_angstrom": [[2.453, 3.629, 11.707], [10.174, 4.69, 9.355], [1.391, 0.702, 9.204], [2.556, 7.418, 8.566], [2.737, 2.638, 12.946], [5.083, 0.416, 16.322], [2.048, 0.667, 7.739], [3.734, 3.728, 5.806], [1.328, 9.643, 9.684], [0.396, 8.59, 7.522], [4.088, 7.032, 8.216], [5.14, 9.681, 6.687], [4.251, 5.845, 7.128], [1.422, 1.853, 13.426], [4.339, 10.181, 10.642], [9.608, 2.199, 14.546], [0.223, 7.278, 9.749], [0.658, 5.505, 11.598], [7.866, 5.01, 7.417], [4.957, 4.532, 6.49], [5.914, 10.472, 7.888], [8.32, 10.439, 9.007], [1.022, 4.642, 8.379], [4.654, 8.32, 7.426], [5.281, 2.124, 10.284], [6.504, 8.87, 10.053], [7.579, 8.41, 7.717], [7.849, 2.363, 8.156], [0.574, 1.524, 14.783], [9.134, 9.117, 5.645], [8.052, 1.894, 10.686], [1.551, 3.405, 7.468], [6.982, 4.122, 9.823], [1.189, 8.236, 8.87], [6.479, 10.195, 12.337], [10.074, 5.959, 10.455], [5.088, 8.008, 11.956], [7.139, 3.821, 8.236], [3.155, 6.192, 11.579], [9.204, 5.132, 5.274], [2.119, 5.057, 11.092], [6.347, 9.361, 5.611], [3.873, 10.435, 6.014], [2.206, 4.92, 9.46], [5.605, 9.41, 11.294], [7.524, 7.031, 5.53], [5.64, 5.632, 12.18], [10.396, 1.443, 9.26], [2.306, 0.413, 6.156], [2.534, 1.474, 10.066], [7.704, 5.474, 5.868], [7.001, 9.549, 8.712], [0.225, 5.644, 5.661], [2.143, 3.384, 5.926], [7.676, 8.526, 6.092], [5.615, 3.677, 7.707], [6.231, 4.824, 5.462], [2.024, 1.841, 5.422], [4.833, 6.647, 9.629], [0.603, 10.432, 15.056], [0.423, 7.21, 5.205], [0.58, 5.734, 7.255], [1.295, 9.807, 5.49], [1.266, 4.502, 5.097], [0.193, 8.676, 5.93], [4.685, 6.574, 11.264], [6.666, 2.866, 10.807], [8.736, 1.462, 9.245], [8.716, 6.284, 11.218], [5.801, 1.864, 15.998], [5.864, 2.144, 14.433], [3.986, 1.254, 10.785], [9.699, 7.006, 21.772], [2.769, 5.648, 17.782], [7.949, 9.759, 23.546], [6.202, 8.47, 23.166], [6.174, 1.19, 18.627], [2.703, 4.486, 21.583], [5.919, 8.153, 18.128], [4.453, 2.076, 23.605], [4.564, 8.095, 15.709], [3.783, 1.549, 12.365], [6.233, 5.569, 17.868], [9.705, 3.227, 23.17], [0.95, 0.642, 22.072], [6.207, 4.478, 21.586], [0.955, 2.076, 23.599], [7.79, 3.174, 19.362], [4.39, 10.492, 19.838], [7.654, 9.987, 17.573], [9.7, 8.471, 23.165], [9.75, 9.388, 19.496], [4.446, 9.76, 23.54], [7.95, 7.318, 23.593], [4.514, 3.117, 19.662], [2.566, 0.37, 17.884], [7.365, 2.18, 16.417], [7.937, 8.369, 19.768], [7.951, 5.887, 22.066], [8.158, 1.472, 18.147], [8.169, 0.412, 19.97], [7.871, 7.52, 16.174], [6.432, 9.736, 19.377], [0.894, 5.619, 19.697], [2.532, 9.469, 19.472], [4.448, 7.32, 23.592], [4.451, 4.516, 23.538], [2.682, 4.45, 19.499], [0.938, 1.774, 18.231], [0.946, 9.761, 23.537], [4.449, 5.889, 22.066], [7.803, 7.012, 18.191], [9.714, 2.858, 17.787], [7.955, 2.074, 23.607], [4.451, 0.642, 22.078], [0.952, 4.517, 23.534], [4.531, 6.716, 17.216], [6.205, 9.729, 21.588], [2.702, 7.009, 21.768], [6.205, 3.224, 23.173], [2.704, 1.756, 21.784], [0.981, 0.411, 19.915], [6.2, 7.002, 21.776], [3.172, 8.24, 18.004], [2.698, 9.732, 21.582], [9.703, 4.481, 21.583], [2.704, 3.228, 23.168], [6.204, 1.753, 21.791], [4.258, 1.615, 18.352], [9.998, 0.254, 17.834], [9.702, 1.757, 21.786], [7.952, 0.639, 22.079], [9.353, 5.497, 17.82], [7.905, 5.655, 19.95], [9.664, 7.969, 17.995], [2.7, 8.472, 23.162], [2.624, 2.99, 18.057], [6.137, 4.407, 19.518], [0.95, 5.891, 22.061], [7.955, 4.515, 23.541], [9.695, 9.732, 21.586], [9.599, 4.255, 19.45], [0.764, 6.587, 17.614], [0.951, 7.321, 23.588], [1.293, 2.246, 16.056], [3.391, 3.518, 14.108], [6.432, 9.146, 15.997], [2.733, 9.413, 16.018], [9.198, 4.179, 15.812], [7.722, 1.239, 13.394], [9.548, 9.237, 16.152], [4.464, 5.402, 15.673], [8.004, 9.885, 14.721], [0.989, 8.01, 16.232], [6.637, 3.154, 12.349], [0.825, 3.12, 19.74], [2.737, 4.101, 16.104], [7.581, 5.068, 14.331], [4.808, 2.873, 16.784], [7.501, 6.76, 12.951], [5.52, 4.274, 13.994], [0.957, 8.323, 19.654], [4.409, 5.654, 19.941], [0.772, 5.161, 16.124]]}, "notes_on_the_results": {"known_limit": "Where our DFT code holds a lanthanide's 4f shell in the core, it uses pslibrary's PAW files with an added f projector. That projector was set by agreement with VASP, so a repeat in VASP isn't wholly independent. "}, "run_times": ["melt and quench of 2 cells with the learned potential PET-MAD, 64 runs (164 atoms): 2,799 to 5,466 s each on 4 vCPUs (AMD EPYC, Intel Xeon).", "r²SCAN relaxation in our DFT code, 128 runs (164 atoms): 192 to 1,588 s each on 16 vCPUs (AMD EPYC, Intel Xeon).", "HSE06 single point in our DFT code, 4 runs (164 atoms): 889 to 1,066 s each on 16 vCPUs (Intel Xeon)."]}